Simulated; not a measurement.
{"formula": "Cs5GaAs2", "space_group": "R-3m", "property": "magnetic ground state among collinear orders", "method": {"name": "r²SCAN+rVV10", "program": "dft", "known_error": "On metals with no moment on V to Ni or in an f shell in our tests, it told rightly whether a magnet has a net moment or is an antiferromagnet in 4 of 7, gave moments to 7 of 18 that have no magnetic order, and made weak magnets' moments several times too large. Its competing phases and elements may have used any of our builds. Put on one zero, their energies agreed within 0.13 meV per atom in nine of ten, but about one magnetic run in fifty ended in another state."}, "notes": ["The moments are spins alone, and a site's is that within a sphere whose radius is about 0.4 of its atom's shortest bond.", "A label such as Cs1 counts that element's sites, in the structure's order.", "The polarisation is averaged over about 0.1 eV."], "caution": "Some of these results are doubtful; see the notes after them.", "values": {"magnetic_order": "ferromagnetic", "kind_of_order_is_decided_in_this_method": true, "net_moment_μB_per_formula_unit": 0.41, "magnetisation_T": 0.009, "site_moments_μB": {"Cs1": 0.05}, "spin_polarisation_at_fermi_level_percent": 21, "list_of_orders": [{"order": "parallel spins", "energy_meV_per_magnetic_atom": -15.9}, {"order": "no moments", "energy_meV_per_magnetic_atom": 0}]}, "structure": {"cell": {"a": 6.144, "c": 49.272}, "sites": [["Cs", "3a", 0, 0, 0], ["Cs", "6c", 0, 0, 0.1405], ["Cs", "6c", 0, 0, 0.2474], ["Ga", "3b", 0, 0, 0.5], ["As", "6c", 0, 0, 0.4542]], "relaxed_in": "r²SCAN+rVV10", "starting_structure": "a calculated one from the Alexandria database"}, "ground_state": {"method": "r²SCAN+rVV10", "program": "dft", "energy_above_hull_meV_per_atom": 139}, "notes_on_the_results": {"notes": ["By their coarse meshes of k-points, the list's energies can be several meV off.", "DFT often gives a metal weak moments that the real one lacks, so this one's may not be real.", "This is the lowest state found from five collinear starts. The list's distances and energies, per magnetic atom, are from rougher runs with fewer k-points, on the structure relaxed from parallel spins. With the two compared states relaxed and with the full k-points, the best other state lies 16.7 meV per magnetic atom higher. Most of the moment lies outside the spheres of the atoms that count as magnetic, so these energies aren't couplings between those atoms' spins. The atoms that count as magnetic here are 1/5 of the Cs."]}}